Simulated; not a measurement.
{"formula": "NaBeInF4", "space_group": "P2_1/m", "property": "relaxed structure and formation energy", "method": {"name": "r²SCAN+rVV10", "program": "dft", "known_error": "On layered crystals in our tests, it missed measured formation enthalpies by 0.08 eV per atom and volumes by 1.9% on average; but in 131 F-rich crystals, r²SCAN+rVV10, mostly without a U, made every volume smaller than the measured one, by 6% on average. Its competing phases and elements may have used any of our builds. Put on one zero, their energies agreed within 0.13 meV per atom in nine of ten, but about one magnetic run in fifty ended in another state."}, "notes": ["A learned potential took the relaxation's first steps, and DFT finished it. No distortion of lower symmetry was looked for, except any that an order of spins or orbitals brings, so the crystal may be unstable against one.", "The hull is built from a list of measured and predicted phases of these elements, in the same method. Most of those were relaxed by a learned potential and then loosely by DFT, which in a few left the potential's cell as it was.", "A label such as F1 counts that element's sites, in the structure's order.", "The formation energy is relative to bcc Na, hcp Be, fcc In and F₂ molecules.", "Our list of phases has no other structure of this formula, so none was compared.", "The gap of a halide in r²SCAN+rVV10 is typically 25 to 35% too narrow, by our tests."], "structure": {"cell": {"a": 5.068, "b": 5.25, "c": 7.618, "beta": 100.21}, "sites": [["Na", "2e", 0.2102, 0.25, 0.474], ["Be", "2e", 0.6812, 0.25, 0.3275], ["In", "2e", 0.8596, 0.25, 0.8557], ["F", "2e", 0.3959, 0.25, 0.2267], ["F", "2e", 0.6646, 0.25, 0.5362], ["F", "4f", 0.1473, 0.513, 0.6975]], "relaxed_in": "r²SCAN+rVV10", "before_relaxation": {"source": "a calculated one from the Alexandria database", "space_group": "P2_1/m", "cell": {"a": 5.304, "b": 5.5, "c": 7.818, "beta": 105.06}, "sites": [["Na", "2e", 0.2133, 0.25, 0.4728], ["Be", "2e", 0.6626, 0.25, 0.3283], ["In", "2e", 0.9228, 0.25, 0.8548], ["F", "2e", 0.3765, 0.25, 0.2221], ["F", "2e", 0.6647, 0.25, 0.535], ["F", "4f", 0.1736, 0.5201, 0.6962]]}}, "values": {"formation_energy_eV_per_atom": -2.896, "energy_above_hull_meV_per_atom": 45, "cohesive_energy_eV_per_atom": 4.5, "band_gap_eV": 3.35, "gap_is_direct": false, "least_direct_gap_eV": 3.69, "density_g_per_cm3": 3.71, "volume_Å3_per_atom": 14.25, "magnetic_order": "none", "dimensions_of_bonding": 2, "is_polar": false, "nearest_neighbours_Å": {"Be–F": 1.51, "Na–F": 2.25, "In–F": 2.46}, "neighbours": {"Na": "8 F (6 at 2.25 to 2.39 and 2 at 2.71 Å) and 1 Be at 2.72 Å [1 more F at 2.89 Å]", "Be": "4 F (1 at 1.51, 2 at 1.55 and 1 at 1.61 Å) [BeF₄ tetrahedron, angles 105 to 116°]", "In": "5 F (1 at 2.46, 2 at 2.47 and 2 at 2.95 Å)", "F1": "1 Be at 1.51 Å, 1 Na at 2.25 Å and 2 In at 2.95 Å", "F2": "1 Be at 1.61 Å, 3 Na (1 at 2.27 and 2 at 2.71 Å) and 1 In at 2.46 Å", "F3": "1 Be at 1.55 Å, 2 Na at 2.26 and 2.39 Å and 1 In at 2.47 Å"}, "shortest_distances_of_other_pairs_Å": {"Na–Na": 3.45, "In–In": 3.56, "Na–In": 3.61, "Be–In": 3.86}, "lowest_mixture_of_other_formulas": [{"formula": "NaBeF3", "space_group": "C2/c", "share_of_atoms": 0.476, "formation_energy_eV_per_atom": -3.356, "structure_is_by_analogy": true}, {"formula": "NaInF4", "space_group": "P2_1", "share_of_atoms": 0.286, "formation_energy_eV_per_atom": -2.937, "structure_is_from": "our own calculations"}, {"formula": "BeF2", "space_group": "P3_121", "share_of_atoms": 0.143, "formation_energy_eV_per_atom": -3.525, "structure_is_from": "the Materials Project"}, {"formula": "In", "share_of_atoms": 0.095}], "energy_above_that_mixture_meV_per_atom": 45}, "notes_on_the_results": {"notes": ["Through its 8 F, Na shares faces with 2 In, edges with 4 Na, 4 Be and 1 In, and corners with 2 Na and 1 In. Through its 4 F, Be shares edges with 4 Na, and corners with 5 In. Through its 5 F, In shares faces with 2 Na, an edge with 1 Na, and corners with 1 Na, 5 Be and 2 In (In–F–In 126°).", "The strongest bonds, judged by their lengths, form layers, and the shortest contact between those is In–In at 3.56 Å.", "No moments survive from a start with parallel spins.", "The band gap is indirect, from Γ to a point near k = (0.5, 0.31, −0.01). The least direct gap lies at a point near k = (0.49, 0.23, −0.11). Here k is in the reciprocal axes of the conventional cell."]}, "run_times": {"relaxation_and_ground_state": ["The learned potential PET-MAD, first guess at the structure, which DFT may not use (14 atoms): 11 s on 4 vCPUs (AMD EPYC).", "r²SCAN+rVV10 single point (14 atoms, 48 k-points, spin-polarised): 17 s on 4 vCPUs (Intel Xeon).", "r²SCAN+rVV10 relaxation, 2 runs (14 atoms): 11 s (48 k-points, 8 steps) and 11 s (200 k-points, 2 steps) on 16 vCPUs (Intel Xeon).", "r²SCAN+rVV10 single point with band energies (14 atoms, 48 k-points, bands at 121 k-points): 9 s on 16 vCPUs (Intel Xeon).", "r²SCAN+rVV10 single point with band energies, 2 runs (14 atoms, 48 k-points): 15 s (bands at 23 k-points) and 17 s (bands at 34 k-points) on 4 vCPUs (Intel Xeon).", "Together these used 12 vCPU-minutes."]}}